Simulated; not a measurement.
{"formula": "Cr3PtB3", "space_group": "Cmcm", "property": "relaxed structure and formation energy", "method": {"name": "r²SCAN", "program": "dft", "known_error": "On magnetic metals in our tests, it missed measured formation enthalpies by 0.08 eV per atom and volumes by 2% on average. Its competing phases and elements may have used any of our builds. Put on one zero, their energies agreed within 0.13 meV per atom in nine of ten, but about one magnetic run in fifty ended in another state."}, "notes": ["The values with spin–orbit coupling rest on a further run, with no atom moved and the spins started along c. All the others leave it out.", "The hull is built from a list of measured and predicted phases of these elements, in the same method. Most of those were relaxed by a learned potential and then loosely by DFT, which in a few left the potential's cell as it was.", "In our tests the cohesive energies of 22 transition metals missed by 0.4 eV per atom on average, and a compound carries its elements' errors in proportion.", "The states at the Fermi level are averaged over about 0.1 eV.", "A label such as Cr1 counts that element's sites, in the structure's order.", "Our list of phases has no other structure of this formula, so none was compared.", "r²SCAN puts the magnetic metals Cr, Fe and Co too low in energy beside many of their compounds, so one that has been made can seem unstable, most of all where that element is among its competing phases. In our tests, the formation energies of CoSb, Co₂P, Zr₂Co, HfCo₂, FeGe, FeSi and Cr₃Si lay about 0.1 to 0.2 eV per atom above measured ones, but those of Pt's alloys with Cr or Fe (CrPt₃, FePt, FePt₃ and Fe₃Pt) lay about as far below.", "r²SCAN can give a metal moments that are too large, or that the real one lacks, and can choose the wrong order."], "values": {"formation_energy_eV_per_atom": -0.287, "energy_above_hull_meV_per_atom": 122, "cohesive_energy_eV_per_atom": 5.25, "band_gap_eV": 0.0, "states_at_fermi_level_per_eV_per_atom": 0.32, "unenhanced_sommerfeld_coefficient_mJ_per_K2_per_mol_of_atoms": 0.76, "density_g_per_cm3": 8.9, "volume_Å3_per_atom": 10.23, "magnetic_order": "antiferromagnetic", "kind_of_order_is_decided_in_this_method": true, "net_moment_μB_per_formula_unit": 0.0, "formation_energy_with_spin_orbit_eV_per_atom": -0.286, "band_gap_with_spin_orbit_eV": 0.0, "states_at_fermi_level_with_spin_orbit_per_eV_per_atom": 0.33, "dimensions_of_bonding": 3, "is_polar": false, "nearest_neighbours_Å": {"B–B": 1.74, "Pt–B": 2.18, "Cr–B": 2.24}, "neighbours": {"Cr1": "7 B (4 at 2.29, 2 at 2.37 and 1 at 2.38 Å), 2 Pt at 2.70 Å and 6 Cr (4 at 2.76 and 2 at 2.77 Å)", "Cr2": "6 B at 2.24 to 2.72 Å, 3 Pt (2 at 2.69 and 1 at 2.71 Å) and 4 Cr (2 at 2.76, 1 at 2.77 and 1 at 2.84 Å)", "Pt": "4 B at 2.18 Å and 8 Cr (4 at 2.69, 2 at 2.70 and 2 at 2.71 Å)", "B1": "2 B at 1.74 Å (112° apart) and 7 Cr (4 at 2.24, 2 at 2.37 and 1 at 2.38 Å)", "B2": "1 B at 1.74 Å, 2 Pt at 2.18 Å and 6 Cr at 2.28 to 2.72 Å"}, "shortest_distances_of_other_pairs_Å": {"Pt–Pt": 3.21}, "lowest_mixture_of_other_formulas": [{"formula": "CrB", "space_group": "I4_1/amd", "share_of_atoms": 0.762, "formation_energy_eV_per_atom": -0.424, "structure_is_from": "the Materials Project"}, {"formula": "Pt2B", "space_group": "Pnnm", "share_of_atoms": 0.143, "formation_energy_eV_per_atom": -0.285, "structure_is_by_analogy": true}, {"formula": "CrPt", "space_group": "P4/mmm", "share_of_atoms": 0.095, "formation_energy_eV_per_atom": -0.477, "structure_is_from": "the Materials Project"}], "energy_above_that_mixture_meV_per_atom": 122}, "structure": {"cell": {"a": 3.21, "b": 8.251, "c": 10.809}, "sites": [["Cr", "4c", 0, -0.0001, 0.25], ["Cr", "8f", 0, 0.2888, 0.1186], ["Pt", "4a", 0, 0, 0], ["B", "4c", 0, 0.7109, 0.25], ["B", "8f", 0, 0.4069, 0.6164]], "relaxed_in": "r²SCAN", "before_relaxation": {"source": "a guess, made by putting other elements into a known structure and scaling its cell", "space_group": "Cmcm", "cell": {"a": 3.083, "b": 8.118, "c": 10.368}, "sites": [["Cr", "4c", 0, 0.002, 0.25], ["Cr", "8f", 0, 0.2881, 0.1081], ["Pt", "4a", 0, 0, 0], ["B", "4c", 0, 0.7089, 0.25], ["B", "8f", 0, 0.412, 0.6038]]}}, "notes_on_the_results": {"notes": ["DFT reaches this structure both by itself and after a learned potential has taken the relaxation's first steps. No distortion of lower symmetry was looked for, except any that an order of spins or orbitals brings, so the crystal may be unstable against one.", "The formation energy is relative to antiferromagnetic bcc Cr, fcc Pt and α-rhombohedral B."]}, "run_times": {"relaxation_and_ground_state": ["The learned potential PET-OMat, first guess at the structure, which DFT may not use (14 atoms): 7 s on 4 vCPUs (AMD EPYC).", "r²SCAN single point, 2 runs (14 atoms, 80 k-points, spin-polarised): 40 s to 3.1 min each on 4 vCPUs (AMD EPYC).", "r²SCAN relaxation, 7 runs: from 8 s (14 atoms, 288 k-points, 2 steps) to 1.7 min (28 atoms, 144 k-points, spin-polarised, 10 steps) on 16 vCPUs (AMD EPYC), summing to 3.6 min.", "r²SCAN single point (14 atoms, 288 k-points, light settings): 12 s on 4 vCPUs (AMD EPYC).", "r²SCAN single point, 29 runs (spin-polarised): from 7 s (14 atoms, 288 k-points, light settings) to 31 s (14 atoms, 648 k-points) on 16 vCPUs (AMD EPYC), summing to 7.8 min.", "r²SCAN single point with band energies (14 atoms, 648 k-points, bands at 269 k-points, spin-polarised): 45 s on 16 vCPUs (AMD EPYC).", "r²SCAN single point with density of states (14 atoms, 180 k-points, 1,440-point k-mesh for the density of states, spin-polarised): 27 s on 16 vCPUs (AMD EPYC).", "r²SCAN+SOC single point with density of states (14 atoms, 180 k-points, 1,440-point k-mesh for the density of states): 98 s on 16 vCPUs (AMD EPYC).", "Together these used 4.1 vCPU-hours."]}}